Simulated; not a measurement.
{"what": "The passage of one Fe atom through graphene with no defect.", "series": ["Metals through graphene with no defect (the metal changes)", "Fe through openings in graphene (the opening changes)", "Fe through sheets with no defect (the sheet changes)"], "method": "Plane-wave PAW DFT in our DFT code, with a smooth cutoff about 510 eV, Gaussian smearing of 0.05 eV, a dipole correction and a search for lower electronic states at each minimum and top. Structures, and every value that names no other method, are from r²SCAN+rVV10 on a shifted 2×2 k-mesh, at its own lattice constant. The values of HSE06+rVV10, rev-vdW-DF2, RPBE are single points at those structures, and not their own minima or saddles. HSE06's rVV10 has our DFT code's own fitted damping. RPBE has no dispersion. Each value under energies includes the change that r²SCAN+rVV10 gave on a shifted 4×4 k-mesh. The periodic cell is neutral, with one guest, and the sheet free-standing, with no substrate, metal film or field. Energies are static, with no zero-point or thermal terms, and with collinear spin and no spin–orbit coupling.", "search": "The learned potential PET-MAD-S 1.6 proposed the structures: it dropped the atom on up to ten spots of each face (or of one, where they're alike) and put it at 16 random places in the sheet, all within 2.3 Å of the cell's middle, and relaxed 6 ways through, of which 2 had their minima relaxed in DFT. The minima and tops given here were then relaxed in r²SCAN+rVV10, with every atom free and the cell fixed, the tops by a climbing elastic band. The atom was also dropped on any of the usual sites that those lacked in r²SCAN+rVV10 itself. The path is the lowest over all those hops, which may be joined through copies by symmetry. Hops that looked far lower than the highest weren't climbed. No path was tried on which the atom stays behind in place of one of the sheet's, so a lower route may exist. The landings and the path were chosen on the coarser k-mesh. In choosing the deepest minimum, three more within 0.15 eV of the lowest were also compared on the finer one.", "lab_check": "The barriers are unchecked, as we found no measured one for a metal's passage through a known opening. Against related measurements, mostly on supported sheets or bulk crystals, r²SCAN+rVV10 missed two of our marks. Taking a top under the free atom's energy plus 0.3 eV as passable, it gave 4 of 5 reported outcomes (3 of them inferred with DFT's help), but not the only one that was blocked, Au at bilayer silica. For K on graphene it gave a binding 46% (0.46 eV) stronger, and a height just over 7% lower, than those on graphite, against marks of 25% and 7%. It met our marks on 6 bond lengths in graphene's holes (1.2% off on average; 4 are EXAFS fits of N-doped carbon powders) and on adatoms' sites and magnetism (5 of 6 right, but not Co's site).", "known_errors": "The search can miss a lower path or minimum. A second one, with other random starts and twice the effort, moved 5 of 58 random cases' barriers by over 0.1 eV: one down by 0.4 eV (53%), and four up by 8 to 14%. Another learned potential led DFT to a barrier over 0.1 eV lower in 2 of 27 (by 4 to 5%), and to such a deeper minimum in 1 of 28 (by 7% of its binding). Cells about twice as large moved 10 barriers by 0.05 eV on average (1.5% of their mean, but 45% of the smallest), and their binding energies by up to 7%, though the cases that depend most on the k-mesh weren't among them. In 4 cases VASP, on the same structures, differed by up to 0.02 eV in the barrier (at most 8%) and up to 0.13 eV in the binding energy (29% of that one).", "definitions": "A minimum counts if the guest has pulled none of the sheet's atoms from its place, or else only where no other was found. A landing is the lowest such one that an atom dropped from that side relaxed into, which can lie within the sheet, or at which the proposed paths stopped at over 0.5 Å from the middle on that side, if the way from there has the same top. A barrier is the path's top over that landing, so it leaves out the energy to get away again afterwards. The binding energy is the free atom's and the empty sheet's, less that of the deepest minimum that counts, which needn't lie on the path. A height is over the sheet's middle plane, as that lies about the atom. The solid metal is bcc Fe.", "empty_sheet": {"cell": "C72", "unstrained_lattice_constant_A": 2.455, "faces_are_alike": true, "widest_straight_channel_radius_to_the_nuclei_A": 1.42, "buckling_A": 0.02, "cell_moment_muB": {"r²SCAN+rVV10": 0.0, "HSE06+rVV10": 0.0, "rev-vdW-DF2": 0.0, "RPBE": 0.0}, "work_function_of_the_upper_face_eV": 4.26}, "free_atom_moment_muB": {"r²SCAN+rVV10": 4.0, "HSE06+rVV10": 4.0, "rev-vdW-DF2": 4.0, "RPBE": 4.0}, "outcome": "In r²SCAN+rVV10 the cell's moment is 4 μB at the upper landing and 2 at the top, so the barrier assumes that the spin changes freely on the way.", "energies": {"barrier_from_above_eV": {"r²SCAN+rVV10": 7.34, "HSE06+rVV10": 8.39, "rev-vdW-DF2": 6.48, "RPBE": 6.44}, "binding_energy_eV": {"r²SCAN+rVV10": 0.66, "HSE06+rVV10": 0.14, "rev-vdW-DF2": 0.54, "RPBE": -0.02}, "top_over_the_free_atom_eV": {"r²SCAN+rVV10": 6.68, "HSE06+rVV10": 8.25, "rev-vdW-DF2": 5.94, "RPBE": 6.46}, "deepest_minimum_over_the_solid_metal_eV": {"r²SCAN+rVV10": 4.22}, "top_over_the_solid_metal_eV": {"r²SCAN+rVV10": 11.57}}, "agreement": {"barrier_from_above": "The 4 functionals span 1.95 eV (27% of r²SCAN+rVV10's value), and agree on the sign.", "binding_energy": "The 4 functionals span 0.68 eV (103% of r²SCAN+rVV10's value), and differ in sign.", "top_over_the_free_atom": "The 4 functionals span 2.31 eV (35% of r²SCAN+rVV10's value), and agree on the sign."}, "rates": {"about": "log₁₀ of the passages a second of an atom at the upper landing, by Arrhenius's law with an assumed, and not calculated, attempt frequency of 10¹³ per second. It leaves out getting away on the far side, and the atom's leaving by easier ways.", "at_100_C": {"r²SCAN+rVV10": -86.1, "HSE06+rVV10": -100.3, "rev-vdW-DF2": -74.5, "RPBE": -74.0, "spread_in_decades": 26.3}, "at_400_C": {"r²SCAN+rVV10": -42.0, "HSE06+rVV10": -49.8, "rev-vdW-DF2": -35.5, "RPBE": -35.2, "spread_in_decades": 14.6}}, "landing_from_above": {"height_A": 1.91, "nearest_neighbours_A": {"C": [2.36, 2.36, 2.4, 2.4, 2.4, 2.4]}, "guest_hirshfeld_moment_muB": 3.94, "guest_bader_charge_e": 0.31, "largest_move_of_a_sheet_atom_A": 0.04, "cell_moment_muB": {"r²SCAN+rVV10": 4.0, "HSE06+rVV10": 4.0, "rev-vdW-DF2": 3.75, "RPBE": 3.8}, "work_function_of_the_upper_face_eV": 4.24}, "top_of_the_path": {"height_A": -0.28, "nearest_neighbours_A": {"C": [1.81, 1.85, 1.89, 1.94, 2.23]}, "guest_hirshfeld_moment_muB": 2.17, "guest_bader_charge_e": 1.01, "sheet_bonds_opened": ["C–C from 1.42 to 2.75 Å", "C–C from 1.42 to 3.22 Å"], "largest_move_of_a_sheet_atom_A": 1.88, "cell_moment_muB": {"r²SCAN+rVV10": 2.0, "HSE06+rVV10": 2.0, "rev-vdW-DF2": 2.0, "RPBE": 2.0}, "work_function_of_the_upper_face_eV": 4.53, "energy_of_bending_the_sheet_alone_eV": 12.73}, "path": {"about": "From above to below, in r²SCAN+rVV10, without the finer mesh. Energies count from the landing from above, and the images' include the smearing's entropy.", "steps": [{"minimum_eV": 0.0, "height_A": 1.91, "nearest_neighbours_A": {"C": [2.36, 2.36, 2.4, 2.4, 2.4, 2.4]}}, {"hop": "climbed", "top_eV": 0.18, "images_height_A": [1.91, 1.92, 1.91, 1.89, 1.82, 1.73, 1.64, 1.54, 1.54], "images_eV": [0.01, 0.0, 0.0, 0.0, 0.02, 0.08, 0.18, 0.1, 0.1], "images_cell_moment_muB": [4.0, 4.0, 4.0, 4.0, 4.0, 3.7, 2.0, 2.0, 2.0]}, {"minimum_eV": 0.1, "height_A": 1.54, "nearest_neighbours_A": {"C": [2.1, 2.1, 2.1, 2.1, 2.1, 2.1]}}, {"hop": "climbed", "top_eV": 7.34, "images_height_A": [1.54, 1.53, 1.29, 1.02, -0.28, -1.03, -1.56, -1.55, -1.91], "images_eV": [0.1, 0.57, 4.87, 6.28, 7.34, 5.64, 0.86, 0.19, 0.0], "images_cell_moment_muB": [2.0, 2.0, 2.0, 2.0, 2.0, 2.0, 2.0, 2.0, 4.0]}, {"minimum_eV": 0.0, "height_A": -1.91, "nearest_neighbours_A": {"C": [2.36, 2.36, 2.4, 2.4, 2.4, 2.4]}}], "higher_paths_tops_eV": [8.0]}, "structures": {"about": "Cartesian positions in Å, from r²SCAN+rVV10, of the guest and of 24 of the sheet's atoms about its way.", "cell": [[14.728, 0.0, 0.0], [-7.364, 12.755, 0.0], [0.0, 0.0, 14.0]], "empty": ["C 0.00 1.42 0.00", "C 1.23 0.71 0.01", "C -1.23 3.54 0.00", "C 0.00 2.83 0.00", "C 2.45 -2.83 0.00", "C 1.23 -0.71 0.01", "C 2.45 -1.42 0.01", "C 2.45 1.42 0.01", "C 3.68 0.71 0.01", "C 1.23 3.54 0.00", "C 2.45 2.83 0.01", "C 3.68 -0.71 0.01", "C -3.68 0.71 0.00", "C -2.45 -2.83 0.00", "C -1.23 -3.54 0.00", "C -3.68 -0.71 0.00", "C -2.45 -1.42 0.00", "C -2.45 1.42 0.00", "C -1.23 0.71 0.00", "C -2.45 2.83 -0.01", "C 0.00 -2.83 0.01", "C 1.23 -3.54 0.00", "C -1.23 -0.71 0.00", "C 0.00 -1.42 0.01"], "landing_from_above": ["Fe 0.00 0.00 1.91", "C -0.01 1.43 -0.03", "C 1.23 0.71 0.03", "C -1.23 3.55 -0.02", "C 0.00 2.84 -0.02", "C 2.46 -2.84 -0.02", "C 1.23 -0.72 -0.03", "C 2.46 -1.42 -0.02", "C 2.46 1.42 0.02", "C 3.68 0.71 0.01", "C 1.23 3.55 0.00", "C 2.46 2.84 0.01", "C 3.69 -0.71 0.00", "C -3.69 0.71 0.00", "C -2.46 -2.84 0.01", "C -1.23 -3.55 0.00", "C -3.68 -0.71 0.01", "C -2.46 -1.42 0.02", "C -2.46 1.42 -0.02", "C -1.23 0.72 -0.03", "C -2.46 2.84 -0.02", "C 0.00 -2.84 -0.02", "C 1.23 -3.55 -0.02", "C -1.23 -0.71 0.03", "C 0.01 -1.43 -0.03"], "top_of_the_path": ["Fe 0.03 -0.55 -0.54", "C -0.03 1.48 0.53", "C 1.15 0.76 0.24", "C -1.25 3.59 0.44", "C -0.02 2.89 0.43", "C 2.53 -2.92 -0.59", "C 1.46 -1.18 -1.69", "C 2.60 -1.54 -0.96", "C 2.39 1.39 0.00", "C 3.63 0.69 -0.27", "C 1.21 3.56 0.28", "C 2.43 2.83 0.14", "C 3.69 -0.72 -0.51", "C -3.72 0.74 0.40", "C -2.41 -2.79 -0.06", "C -1.22 -3.51 -0.39", "C -3.69 -0.68 0.30", "C -2.44 -1.38 0.30", "C -2.51 1.48 0.52", "C -1.30 0.77 0.67", "C -2.49 2.88 0.45", "C 0.04 -2.92 -0.85", "C 1.28 -3.61 -0.55", "C -1.30 -0.64 0.69", "C 0.34 -1.88 -1.79"]}, "run_times": ["relaxation with r²SCAN+rVV10 in our DFT code (2 atoms): 4 s on 8 vCPUs (AMD EPYC).", "starting structures, relaxed by the learned potential PET-MAD-S 1.6 (72 atoms): 62 s on 4 vCPUs (AMD EPYC).", "r²SCAN+rVV10 relaxations in our DFT code, with searches for lower electronic states, 9 runs (72 to 73 atoms): 69 to 758 s each on 16 vCPUs (AMD EPYC).", "a search for resting places and paths, by the learned potential PET-MAD-S 1.6 (73 atoms): 781 s on 8 vCPUs (AMD EPYC).", "r²SCAN+rVV10 climbing elastic band in our DFT code, with a search for lower electronic states at its top, 3 runs (73 atoms): 1,214 to 2,394 s each on 16 vCPUs (AMD EPYC).", "single points in our DFT code, with searches for lower electronic states, by r²SCAN+rVV10, rev-vdW-DF2, RPBE, 7 runs (1 to 73 atoms): 330 to 2,175 s each on 16 vCPUs (AMD EPYC, AMD EPYC 9755).", "HSE06+rVV10 single point in our DFT code, started from r²SCAN+rVV10's, with searches for lower electronic states (73 atoms): 46 s on one H100.", "HSE06+rVV10 single point in our DFT code, started from r²SCAN+rVV10's, with searches for lower electronic states, 3 runs (1 to 73 atoms): 28 to 41 s each on one H200.", "single points in our DFT code, with searches for lower electronic states, by r²SCAN+rVV10 (72 atoms): 138 s on 16 vCPUs (AMD EPYC).", "r²SCAN+rVV10 relaxation of the solid metal in our DFT code (1 atoms): 9 s on 8 vCPUs (AMD EPYC)."]}